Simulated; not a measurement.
{"formula": "NiPtIn4", "space_group": "P4/mmm", "property": "electric field gradients and quadrupole couplings", "method": {"name": "r²SCAN", "program": "dft", "known_error": "These runs use's own PAW data, which differ from the ground state's."}, "notes": ["The gradients are for atoms at rest. Vzz is the tensor's principal value of largest size. A coupling is the size of eQVzz/h, for the isotope's tabulated quadrupole moment Q (Stone, IAEA, INDC(NDS)-0833, 2021).", "Spin–orbit coupling is left out, which can move the gradients at and beside Pt and In. In our tests it moved some heavy elements' by next to nothing, and Bi's in Bi₂Se₃ by over half.", "We haven't compared a gradient at Pt with measurement, so the known error doesn't cover it."], "caution": "Some of these results are doubtful; see the notes after them.", "structure": {"cell": {"a": 4.429, "c": 6.339}, "sites": [["Ni", "1a", 0, 0, 0], ["Pt", "1d", 0.5, 0.5, 0.5], ["In", "4i", 0, 0.5, 0.2386]], "relaxed_in": "r²SCAN", "starting_structure": "a calculated one from the Alexandria database"}, "values": {"sites": {"Ni": {"Vzz_1e21_V_per_m2": null}, "Pt": {"Vzz_1e21_V_per_m2": -1.36, "asymmetry": 0.0, "Vzz_axis": "along c"}, "In": {"Vzz_1e21_V_per_m2": 0.82, "asymmetry": 0.62, "isotope": "115In", "quadrupole_coupling_size_MHz": 15.2, "highest_NQR_line_MHz": 2.45}}}, "ground_state": {"method": "r²SCAN", "program": "dft", "energy_above_hull_meV_per_atom": 13, "magnetic_order": "none"}, "notes_on_the_results": {"notes": ["In 10²¹ V/m², Vzz comes out as −0.1 (asymmetry 0.00) at Ni. That isn't given as a value, since it changes much with the k-points.", "At Pt, a coarser mesh of k-points changes the gradient by 23%.", "By Löwdin's projections in the DFT code, Pt's d orbitals hold 9.12 electrons, and dxy + dx²−y² − (dxz + dyz)/2 − dz² is +0.03, with z along the axis of Vzz. These counts move charge from anions to cations, so they compare only between sites with like neighbours, and to about 0.03 electron. A positive imbalance makes Vzz more positive, but uneven p orbitals, which aren't counted, often outweigh it.", "The gradient at Pt is what is left of large parts that cancel.", "At In, a coarser mesh of k-points may change the gradient by up to a quarter, or by 0.04 × 10²¹ V/m² where it is small."]}, "run_times": {"this_property": ["r²SCAN single point with electric field gradients (6 atoms, 3,042 k-points): 22 s on 4 vCPUs (Intel Xeon).", "r²SCAN single point with electric field gradients on a coarser k-mesh as a check (6 atoms, 1,372 k-points): 27 s on 4 vCPUs (Intel Xeon).", "r²SCAN single point (6 atoms, 720 k-points): 19 s on 4 vCPUs (AMD EPYC).", "Together these used 4.5 vCPU-minutes."]}}